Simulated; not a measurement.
{"formula": "NiTiTeO6", "space_group": "P-31c", "property": "band gap and magnetic moments under pressure", "method": {"name": "r²SCAN+U (U = 2.4 eV on Ni and 1.4 eV on Ti), from cells of slightly less and more volume with the shape and atoms relaxed, at 0 K", "program": "dft", "known_error": "In our tests of r²SCAN on nine mostly stiff crystals without moments, the gap's dE/d ln V was on average 1.0 eV from the measured one and its dE/dP 7 meV per GPa, though a soft crystal's error per GPa can be many times that, and those tests say nothing of a magnet's slopes."}, "notes": ["The slopes leave out spin–orbit coupling, which can change them.", "The remaining notes are on the crystal's structure and ground state.", "In our tests on oxides of divalent Mn or Ni, the gap in r²SCAN with a U was mostly too narrow, by up to 1.8 eV.", "r²SCAN+U can choose the wrong magnetic order, or give one to a crystal that really has none."], "caution": "Some of these results are doubtful; see the notes after them.", "structure": {"cell": {"a": 5.072, "c": 8.847}, "sites": [["Ni", "2b", 0, 0, 0], ["Ti", "2c", "1/3", "2/3", 0.25], ["Te", "2d", "2/3", "1/3", 0.25], ["O", "12i", 0.0059, 0.3554, 0.6324]], "relaxed_in": "r²SCAN+U (U = 2.4 eV on Ni and 1.4 eV on Ti)", "starting_structure": "a calculated one from the Alexandria database"}, "values": {"gap_slope_with_pressure_meV_per_GPa": -1.9, "gap_slope_with_log_volume_eV": 0.27, "least_direct_gap_slope_with_log_volume_eV": -0.23, "log_moment_slope_with_log_volume": 0.0, "hydrostatic_bulk_modulus_GPa": 142}, "ground_state": {"method": "r²SCAN+U", "program": "dft", "energy_above_hull_meV_per_atom": 56, "band_gap_eV": 2.81, "band_gap_with_spin_orbit_eV": 2.81, "magnetic_order": "antiferromagnetic"}, "notes_on_the_results": {"notes": ["With 2% less and more volume (steps of 0.02 in ln V), and the shape and atoms relaxed, in the same magnetic order, the pressure changes by +2.98 and −2.69 GPa, which is a bulk modulus of 142 GPa. Each 1% of volume changes a by 0.21% and c by 0.58%.", "The r²SCAN+U gap changes by −7 meV when squeezed and by +4 meV when stretched, so dE/d ln V is 0.27 eV and dE/dP is −1.9 meV per GPa.", "The least direct gap changes by +4 meV when squeezed and by −6 meV when stretched, so its dE/d ln V is −0.23 eV and its dE/dP is 1.6 meV per GPa.", "The integral of the spin density's size, which is 0.22 μB per atom, changes by −0.01% when squeezed and by 0.00% when stretched, so d ln m/d ln V is 0.00.", "A slope of under 1 eV in the volume is within the method's error, so even its sign is unsure."]}, "run_times": {"this_property": ["r²SCAN+U relaxation in a fixed cell, 5 runs (18 atoms, 320 k-points, spin-polarised): from 21 s (1 step) to 37 s (4 steps) on 16 vCPUs (AMD EPYC), summing to 2.5 min.", "r²SCAN+U single point with band energies, 3 runs (18 atoms, 320 k-points, bands at 33 k-points, spin-polarised): 20 to 24 s each on 16 vCPUs (AMD EPYC), summing to 65 s.", "Together these used 58 vCPU-minutes."]}}